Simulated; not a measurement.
{"formula": "LaCo2SnN", "space_group": "Cmcm", "property": "altermagnetism and spin splitting", "method": {"name": "r²SCAN", "program": "dft", "known_error": "Its classing of a given order agreed with a second analysis for all 137 antiferromagnets in our tests, so it is as sure as the calculated order and structure."}, "notes": ["The values leave out spin–orbit coupling.", "The remaining notes are on the crystal's structure and ground state.", "r²SCAN can give a metal moments that are too large, or that the real one lacks, and can choose the wrong order.", "r²SCAN puts the magnetic metals Cr, Fe and Co too low in energy beside many of their compounds, so this crystal's energy above the hull may be too high."], "values": {"is_altermagnet": false, "largest_spin_moment_within_a_sphere_μB": 1.11, "best_other_order_less_best_altermagnet_meV_per_magnetic_atom": -52}, "structure": {"cell": {"a": 4.048, "b": 11.722, "c": 6.971}, "sites": [["La", "4c", 0, 0.4464, 0.25], ["Co", "8f", 0, 0.1462, 0.0587], ["Sn", "4c", 0, 0.7263, 0.25], ["N", "4a", 0, 0, 0]], "relaxed_in": "r²SCAN", "starting_structure": "a calculated one from the Alexandria database"}, "ground_state": {"method": "r²SCAN", "program": "dft", "energy_above_hull_meV_per_atom": 105, "magnetic_order": "antiferromagnetic"}, "notes_on_the_results": {"notes": ["In the calculated order, spins are parallel out to 3.27 Å, and opposed in all of the Co–Co pairs at 3.52 Å and in none at 4.05 Å. The real crystal's pattern can be another.", "It isn't an altermagnet, since a translation takes one spin's atoms to the other's, which makes the two spins' bands the same at every k-point. Of the orders that were searched, the best altermagnet lies 52 meV per Co higher. That compares the best order of each sort on the structure and k-points of the search's rougher runs, and so leaves out what each gains by relaxing."]}}